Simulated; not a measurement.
{"formula": "Ba6AgIn2N", "space_group": "P2_1/c", "property": "Bader charges", "method": {"name": "r²SCAN, with Bader's analysis of the density", "program": "our DFT code", "known_error": "In our tests on over 100 crystals, our DFT code's and VASP's mean charges of an element differed by 0.01 e in the median, and by about 0.3 e at most, in perchlorates, where our DFT code's match a calculation with all the electrons."}, "notes": ["A Bader charge is not an oxidation state: in a salt it's usually smaller, and in an alloy it also counts how the atoms share the space.", "Our own script averages the atoms' charges, and gives any maximum of the density on a bond between two like atoms of a non-metal or metalloid to those atoms.", "Electrons between the atoms, as in an electride, count as an atom's unless the density has a maximum there.", "The remaining notes are on the crystal's structure and ground state.", "r²SCAN can give a metal moments that are too large, or that the real one lacks, and can choose the wrong order."], "structure": {"cell": {"a": 8.136, "b": 8.531, "c": 14.193, "beta": 124.37}, "sites": [["Ba", "4e", 0.1732, 0.1743, 0.4539], ["Ba", "4e", 0.287, 0.7212, 0.4567], ["Ba", "4e", 0.3611, 0.0182, 0.2742], ["Ag", "2a", 0, 0, 0], ["In", "4e", 0.2286, 0.0687, 0.7515], ["N", "2d", 0.5, 0, 0.5]], "relaxed_in": "r²SCAN", "starting_structure": "a calculated one from the Alexandria database"}, "values": {"mean_charges_e": {"Ba": 1.12, "Ag": -1.06, "In": -1.9, "N": -1.87}, "mean_basin_volumes_Å3": {"Ba": 34.5, "Ag": 41.5, "In": 68.8, "N": 20.7}}, "ground_state": {"method": "r²SCAN", "program": "our DFT code", "energy_above_hull_meV_per_atom": 55, "magnetic_order": "ferromagnetic"}, "run_times": {"this_property": ["Our DFT code, r²SCAN single point with Bader charges (20 atoms, 192 k-points, spin-polarised): 5.0 min on 16 vCPUs (Intel Xeon)."]}}